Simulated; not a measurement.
{"formula": "LaPtBN", "space_group": "P4/nmm", "property": "orbital make-up of the electronic states", "method": {"name": "r²SCAN, with Löwdin's projections of the states", "program": "our DFT code", "known_error": "In our tests on 61 crystals, our DFT code and VASP agreed within 0.05 eV on a centre and 1 point on a share nine times in ten, but another choice of orbitals often changes a share by 10 to 60% of itself, and typically moves a centre by 0.1 eV, or by 0.3 for an early metal's d and 0.7 for a metal's p."}, "notes": ["Our DFT code projects the states on free atoms' orbitals, made orthogonal by Löwdin's method, and our own script averages over energy, so counts and shares are approximate.", "A shell's centre is the mean energy of the middle 80% of its filled states, over all its element's atoms, and its marks are the means around their 10% and 90% points. Its count includes its share of the bonds, so a formally empty shell has one too.", "What a shell has below the lowest energy that is counted, as in the 2s bands of N, O and F, is left out, so its count can be short.", "Energies are from the Fermi level, and states are counted down to −12 eV. A shell may have gaps between its marks, so its centre is a mean and needn't be a level. Weight in a distant band can pull a mark far out, and the centre too.", "Densities of states are of both spins, and are converged to about 5%, except beside narrow peaks and in dips. Those at the Fermi level are averaged over about 0.1 eV, so beside a steep edge they take in its tail.", "The rest of the states lies in shells that aren't named, such as most elements' outer s, or in no orbital, as between the atoms. Most metals' empty p shells aren't projected on, so their neighbours' counts and shares take in part of that weight.", "The d shell of La is wide enough to take in part of the neighbours' states, so its weight in the filled states and at the Fermi level can be too high.", "The f shell of La is empty in the free atom, so its count is mixed in from other states, and its weight in the filled states and at the Fermi level depends much on the projection.", "These states are calculated without spin–orbit coupling, which would split Pt 5d."], "values": {"filled_shells": {"La 5d": {"electrons_per_atom": 1.7, "centre_eV": -3.58, "lower_mark_eV": -7.0, "upper_mark_eV": -0.4}, "La 4f": {"electrons_per_atom": 0.2, "centre_eV": -2.92, "lower_mark_eV": -6.3, "upper_mark_eV": -0.3}, "Pt 5d": {"electrons_per_atom": 8.7, "centre_eV": -4.52, "lower_mark_eV": -7.3, "upper_mark_eV": -2.5}, "B 2p": {"electrons_per_atom": 2.1, "centre_eV": -5.32, "lower_mark_eV": -8.3, "upper_mark_eV": -1.2}, "N 2p": {"electrons_per_atom": 3.9, "centre_eV": -4.34, "lower_mark_eV": -6.5, "upper_mark_eV": -2.6}}, "states_at_the_fermi_level_per_eV_per_atom": 0.29, "mean_states_per_eV_per_atom_in_ranges_from_the_fermi_level": {"−1.5 to 0 eV": 0.23, "−0.3 to 0 eV": 0.29, "0 to 0.3 eV": 0.3, "0 to 1.5 eV": 0.4}, "shares_at_the_fermi_level_percent": {"La 5d": 37, "B 2p": 17, "Pt 5d": 16, "N 2p": 10, "La 4f": 8, "the rest": 12}, "states_at_the_fermi_level_per_eV_per_atom_of_its_element": {"La 5d": 0.42, "La 4f": 0.093, "Pt 5d": 0.18, "B 2p": 0.2, "N 2p": 0.11}}, "structure": {"origin_choice": 2, "cell": {"a": 3.837, "c": 7.867}, "sites": [["La", "2c", 0.25, 0.25, 0.3339], ["Pt", "2a", 0.75, 0.25, 0], ["B", "2c", 0.25, 0.25, 0.837], ["N", "2c", 0.25, 0.25, 0.6542]], "relaxed_in": "r²SCAN", "starting_structure": "a calculated one from the Alexandria database"}, "ground_state": {"method": "r²SCAN", "program": "our DFT code", "energy_above_hull_meV_per_atom": 78, "magnetic_order": "none"}, "notes_on_the_results": {"notes": ["Within 1.5 eV of the Fermi level the density of states, per eV and atom and averaged over about 0.1 eV, is highest (0.54) at +1.15 eV. Within 1.5 eV of the Fermi level it is lowest (0.14) at −1.40 eV."]}, "run_times": {"this_property": ["Our DFT code, r²SCAN single point with density of states (8 atoms, 405 k-points, 2,601-point k-mesh for the density of states): 12 s on 16 vCPUs (Intel Xeon)."]}}